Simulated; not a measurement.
{"formula": "HfTi2", "space_group": "P6/mmm", "property": "magnetocrystalline anisotropy and orbital moments", "method": {"name": "r²SCAN with spin–orbit coupling, in the projected form, by second variation, summed by tetrahedra", "program": "dft", "known_error": "On 20 ferromagnetic metals in our tests, given their measured structures and orders, it had the measured easy direction for 16 and the anisotropy constant within a factor of two for 10, but another order can reverse its sign. r²SCAN has no unique form for spins that can tilt. On 60 random magnets with small cells, in the DFT code but with smearing, older PAW data and coarser k-meshes, the spin–orbit part in its multicollinear form, which we trust less, differed from the projected form's by a median of 21%, and had the other sign for 6. In the projected form, second variation came within 10% of self-consistent runs for 56 of the 58 of those that had both."}, "notes": ["In the calculated order, spins are opposed in all of the Ti–Ti pairs at 2.74 Å and in none at 2.95 Å. The real crystal's pattern can be another.", "With so heavy an element, second variation can be a third off a self-consistent result.", "The anisotropy is for 0 K, and includes the dipolar energy. We haven't tested the orbital moments against measurements."], "caution": "The crystal's structure or ground state is in some doubt; see the notes after the results.", "structure": {"cell": {"a": 4.738, "c": 2.954}, "sites": [["Hf", "1a", 0, 0, 0], ["Ti", "2d", "1/3", "2/3", 0.5]], "relaxed_in": "r²SCAN", "starting_structure": "a calculated one, made by putting other elements into a structure from the Materials Project or the Crystallography Open Database and relaxing it with the learned potential PET-OMat"}, "values": {"anisotropy_constant_MJ_per_m3": 1.07, "anisotropy_energy_meV_per_magnetic_atom": 0.19, "easy_axis": "c", "direction_is_clear_of_the_k_point_error": true, "orbital_moments_μB": {"spins along c": {"Ti": -0.035}, "spins along a": {"Ti": -0.026}}}, "ground_state": {"method": "r²SCAN", "program": "dft", "energy_above_hull_meV_per_atom": 0, "magnetic_order": "antiferromagnetic"}, "notes_on_the_results": {"notes": ["Spin–orbit coupling is added to the collinear state by second variation. In r²SCAN the spin moments within atomic spheres are Ti ±0.71 μB.", "The easy axis is c. Spins at right angles to it, along a, cost 0.192 meV per magnetic atom more, so K = 1.07 MJ/m³, to within about 0.05 from the k-points and how they are summed.", "In meV per magnetic atom, the energy along a less that along c is made of +0.190 from spin–orbit coupling in second variation with smearing, −0.006 from removing the smearing and +0.008 from the dipolar fields between the atoms (without a sample's shape). Half the change in each element's spin–orbit energy is Hf +0.225, Ti −0.027. That splits what two elements cause together equally between them, and would add up to the first part if second order were exact.", "Orbital moments are means over a site's atoms, projected on orthogonalised (Löwdin) atomic orbitals, in second variation, and positive where parallel to the atom's spin.", "The dipolar part is summed over the spin density of the run without spin–orbit coupling. It leaves out each atom's field on itself, taking an atom to be all the points that lie nearest to it. With touching spheres as the atoms, it would be +0.009 meV per magnetic atom, in place of +0.008.", "In its projected form, r²SCAN sees the spin density only along the direction that is being tested, so a tilt of the spins away from that direction has no exchange field.", "The finest k-mesh has 22,464 points. The directions' energies are summed on it by tetrahedra, which have no smearing but converge more slowly with the k-mesh. The density, the spin and orbital moments and the elements' shares have a Gaussian smearing of 0.1 eV. The PAW data and the cutoff, of 396 eV, are the defaults of the DFT code.", "The remaining notes are on the crystal's structure and ground state.", "Only some starts reach its moments, and DFT often gives such a metal moments that the real one lacks, so this one's may not be real."]}, "run_times": {"this_property": ["r²SCAN single point (3 atoms, 832 k-points, spin-polarised): 18 s on 4 vCPUs (Intel Xeon).", "NumPy and SciPy, dipolar sum over the spin density: 2 s on 4 vCPUs (Intel Xeon).", "r²SCAN single point with force-theorem magnetic anisotropy, continued from the converged state, 2 runs (3 atoms, 832 k-points, spin-polarised): 2.1 min (6,656-point k-mesh for the non-self-consistent bands) and 3.5 min (22,464-point k-mesh for the non-self-consistent bands) on 4 vCPUs (Intel Xeon).", "Together these used 24 vCPU-minutes."]}}